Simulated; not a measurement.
{"formula": "ScZrCoIr", "space_group": "F-43m", "property": "Mössbauer parameters", "of": {"nucleus": "193Ir"}, "method": {"name": "r²SCAN", "program": "dft", "known_error": "In our tests its isomer shifts missed 7 measured ones by 0.12 mm/s on average, of a range of 2.5, but none was in an alloy."}, "notes": ["The parameters are for atoms at rest. They are calculated with harder PAW data than usual. Velocities are for the γ ray of 73 keV.", "The hyperfine field rests on the calculated magnetic order, leaves out its orbital and dipolar parts, which can be as large, and isn't given as a value. It has hardly been tested at this nucleus, and may be several times off.", "The isomer shift is against Ir metal, from the density at the nucleus by a straight line that is fitted to the measured shifts of 7 sites. So few sites make the known error itself unsure, and five of them are complex ions, which we calculated in salts of our own choice.", "The values leave out spin–orbit coupling.", "The remaining notes are on the crystal's structure and ground state.", "r²SCAN can give a metal moments that are too large, or that the real one lacks, and can choose the wrong order."], "values": {"sites": {"Ir": {"isomer_shift_mm_per_s": 2.13, "quadrupole_splitting_mm_per_s": 0, "contact_hyperfine_field_T": null}}}, "structure": {"cell": {"a": 6.455}, "sites": [["Sc", "4a", 0, 0, 0], ["Zr", "4b", 0.5, 0.5, 0.5], ["Co", "4c", 0.25, 0.25, 0.25], ["Ir", "4d", 0.75, 0.75, 0.75]], "relaxed_in": "r²SCAN", "starting_structure": "a calculated one from the Alexandria database"}, "ground_state": {"method": "r²SCAN", "program": "dft", "energy_above_hull_meV_per_atom": 0, "magnetic_order": "ferromagnetic"}, "notes_on_the_results": {"notes": ["At Ir the calculation gives a contact hyperfine field of +125.6 T, counted as positive along the crystal's net spin moment.", "By Löwdin's projections, Ir's d orbitals hold 8.03 electrons. These counts move charge from anions to cations, so they compare only between sites with like neighbours, and to about 0.03 electron."]}, "run_times": {"this_property": ["r²SCAN single point with electric field gradients (4 atoms, 25×25×25 k-mesh, spin-polarised, 800 eV cutoff): 1.7 min on 16 vCPUs (AMD EPYC).", "r²SCAN single point with electric field gradients (4 atoms, 18×18×18 k-mesh, spin-polarised, 800 eV cutoff): 2.3 min on 4 vCPUs (AMD EPYC).", "r²SCAN single point (4 atoms, 15×15×15 k-mesh, spin-polarised): 59 s on 4 vCPUs (AMD EPYC).", "Together these used 41 vCPU-minutes."]}}